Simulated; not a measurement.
{"formula": "C12H8AgF3N2O4S", "space_group": "P-1", "property": "Bader charges", "method": {"name": "r²SCAN+rVV10, with Bader's analysis of the density", "program": "our DFT code", "known_error": "In our tests on over 100 crystals, our DFT code's and VASP's mean charges of an element differed by 0.01 e in the median, and by about 0.3 e at most, in perchlorates, where our DFT code's match a calculation with all the electrons."}, "notes": ["Sites are numbered by element in the order of the structure's list, and are given only where an element's atoms differ by 0.05 e or more.", "A Bader charge is not an oxidation state: in a salt it's usually smaller, and in an alloy it also counts how the atoms share the space.", "Our own script averages the atoms' charges, and gives any maximum of the density on a bond between two like atoms of a non-metal or metalloid to those atoms.", "The remaining notes are on the crystal's structure and ground state.", "r²SCAN+rVV10 puts Cu's and Ag's filled d levels too high, so such a compound's gap is typically 0.6 to 1.1 eV too narrow, and can close."], "structure": {"cell": {"a": 8.78, "b": 8.995, "c": 9.994, "alpha": 91.5, "beta": 73.75, "gamma": 64.61}, "sites": [["Ag", "2i", 0.0923, 0.0513, 0.2114], ["C", "2i", 0.0043, 0.5654, 0.7816], ["C", "2i", 0.0141, 0.2702, 0.483], ["C", "2i", 0.0067, 0.5735, 0.1686], ["C", "2i", 0.0191, 0.1702, 0.5866], ["C", "2i", 0.1413, 0.6535, 0.5528], ["C", "2i", 0.1563, 0.5519, 0.0594], ["C", "2i", 0.1614, 0.536, 0.6572], ["C", "2i", 0.2625, 0.2574, 0.0511], ["C", "2i", 0.2693, 0.7821, 0.3801], ["C", "2i", 0.2863, 0.679, 0.4808], ["C", "2i", 0.287, 0.3905, 0.0001], ["C", "2i", 0.4729, 0.8638, 0.7175], ["O", "2i", 0.1357, 0.0457, 0.858], ["O", "2i", 0.2488, 0.7436, 0.8039], ["O", "2i", 0.3023, 0.4113, 0.6355], ["O", "2i", 0.3276, 0.8621, 0.9826], ["N", "2i", 0.1213, 0.2777, 0.1595], ["N", "2i", 0.1189, 0.8576, 0.3467], ["H", "2i", 0.1013, 0.3037, 0.7845], ["H", "2i", 0.1298, 0.2881, 0.432], ["H", "2i", 0.1375, 0.1081, 0.6168], ["H", "2i", 0.1691, 0.6584, 0.0206], ["H", "2i", 0.3595, 0.1297, 0.0051], ["H", "2i", 0.379, 0.8069, 0.3251], ["H", "2i", 0.4066, 0.3666, 0.9149], ["H", "2i", 0.4095, 0.6237, 0.5048], ["S", "2i", 0.2735, 0.8806, 0.8566], ["F", "2i", 0.3938, 0.2912, 0.3084], ["F", "2i", 0.4383, 0.8991, 0.5968], ["F", "2i", 0.4705, 0.0298, 0.2438]], "relaxed_in": "r²SCAN+rVV10", "starting_structure": "a measured one from the Crystallography Open Database"}, "values": {"mean_charges_e": {"Ag": 0.67, "C": 0.41, "O": -1.33, "N": -1.29, "H": 0.11, "S": 3.5, "F": -0.68}, "charges_of_unlike_sites_e": {"C1": 0.51, "C2": -0.04, "C3": -0.01, "C4": 0.55, "C5": -0.04, "C6": -0.01, "C7": 1.06, "C8": 0.55, "C9": 0.53, "C10": 0.01, "C11": 0.0, "C12": 1.79, "O1": -1.39, "O2": -1.39, "O3": -1.15, "O4": -1.39}, "mean_basin_volumes_Å3": {"Ag": 20.6, "C": 9.3, "O": 17.3, "N": 13.0, "H": 5.9, "S": 4.8, "F": 15.1}}, "ground_state": {"method": "r²SCAN+rVV10", "program": "our DFT code", "energy_above_hull_meV_per_atom": 317, "magnetic_order": "none"}, "notes_on_the_results": {"notes": ["The basins leave out 4% of the cell, where the density is under 0.001 electrons per bohr³.", "The remaining notes are on the crystal's structure and ground state.", "Its volume ends 8% smaller than in the measured structure from which it began. The calculation leaves out thermal and zero-point expansion."]}, "run_times": {"this_property": ["Our DFT code, r²SCAN+rVV10 single point with Bader charges (62 atoms, 60 k-points): 2.1 min on 16 vCPUs (Intel Xeon)."]}}